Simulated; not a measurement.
{"formula": "Pb2VO2F5", "space_group": "P-1", "property": "large polarons", "method": {"name": "r²SCAN, by Fröhlich's model and Feynman's solution of it, from the band masses, the Born charges and the vibrations at Γ", "program": "dft", "known_error": "In our tests on six simple semiconductors and halides, the electrons' coupling lay within 20% of the value that follows from measurements in five (listed by Devreese, arXiv:cond-mat/0004497) and was half of it in CuCl (whose measured phonon we took from memory), and holes, edges of d or f bands and compounds of Pb, Bi or Po weren't tested."}, "notes": ["Spin–orbit coupling is left out. Where an edge is made of the levels of Pb, other than s levels, it can change that carrier's mass severalfold, and the other values change with the mass.", "Masses are in electron masses, at the polar phonons' energy from each band edge, and α is the Fröhlich coupling. The model leaves out short-range forces, which can trap a carrier whatever its α.", "Here k is in the reciprocal vectors of the cell that is given.", "The remaining notes are on the crystal's structure and ground state.", "In our tests on thirteen oxides of pentavalent V, the gap in r²SCAN was from 13% narrower than the measured one to 30% wider, and more often wider."], "caution": "Some of these results are doubtful; see the notes after them.", "structure": {"cell": {"a": 5.738, "b": 7.319, "c": 8.232, "alpha": 100.53, "beta": 109.45, "gamma": 109.98}, "sites": [["Pb", "2i", 0.0133, 0.241, 0.3899], ["Pb", "2i", 0.2976, 0.7892, 0.2382], ["V", "2i", 0.3907, 0.3091, 0.0929], ["O", "2i", 0.0855, 0.2336, 0.0904], ["O", "2i", 0.4697, 0.8236, 0.8021], ["F", "2i", 0.1405, 0.5981, 0.4105], ["F", "2i", 0.2678, 0.015, 0.4959], ["F", "2i", 0.2715, 0.149, 0.851], ["F", "2i", 0.2863, 0.5225, 0.9563], ["F", "2i", 0.452, 0.4489, 0.703]], "relaxed_in": "r²SCAN", "starting_structure": "a measured one from the Crystallography Open Database"}, "values": {"electron_frohlich_coupling": 11.9, "electron_polaron_binding_meV": null, "electron_polaron_mass_m_e": null, "hole_frohlich_coupling": 7.98, "hole_polaron_binding_meV": null, "hole_polaron_mass_m_e": null, "mean_longitudinal_polar_phonon_meV": 38}, "ground_state": {"method": "r²SCAN", "program": "dft", "energy_above_hull_meV_per_atom": 0, "magnetic_order": "none"}, "notes_on_the_results": {"notes": ["ε∞ is 3.66 and ε₀ is 25.1, and 1/ε∞ − 1/ε₀, as a mean over directions, is 0.233. The longitudinal polar modes that screen most lie between 17 and 110 meV. One mean stands for them only roughly.", "Electrons, at Γ: the conductivity mass is 5.3, and α uses ⟨√m⟩² = 6.6. Summed over the polar modes, α is 11.90, and with a mean phonon of 37 meV the length √(ħ/2mω) is 3.9 Å. The polaron is bound by 668 meV, and its mass is 5600. With the band's anisotropy, the coupling is taken to add to the polaron's mass as α = 16.00 would in a round band. By direction and band, the masses run from about 2.3 to 28 or more, so one mass stands for them only roughly. The polaron's binding and mass count as no value, since so strongly coupled a carrier may well trap itself and hop, which a large polaron's model doesn't describe.", "Holes, at the zone-boundary point k = (0, 0, 0.5): the conductivity mass is 2.6, and α uses ⟨√m⟩² = 3.0. Summed over the polar modes, α is 7.98, and with a mean phonon of 38 meV the length √(ħ/2mω) is 5.8 Å. The polaron is bound by 365 meV, and its mass is 220. With the band's anisotropy, the coupling is taken to add to the polaron's mass as α = 9.53 would in a round band. By direction and band, the masses run from about 1.5 to 9.0 or more, so one mass stands for them only roughly. The polaron's binding and mass count as no value, since so strongly coupled a carrier may well trap itself and hop, which a large polaron's model doesn't describe."]}, "run_times": {"this_property": ["r²SCAN DFPT Γ-point phonons, permittivity and Born charges with their ground state (20 atoms, 60 k-points, further k-points of its own for the field's response): 43 s on 16 vCPUs (AMD EPYC).", "r²SCAN single point with band energies, 2 runs (20 atoms, 36 k-points, bands at 189 k-points): 11 to 27 s each on 16 vCPUs (Intel Xeon).", "Together these used 22 vCPU-minutes."]}}